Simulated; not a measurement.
{"property": "core-level binding energies and their shifts (XPS)", "surface": "bare TiN(100)", "species": "O3 (ozone), adsorbed whole. 2 of its O are each bonded to 1 Ti of the surface.", "structure_from": "r²SCAN+rVV10 in our DFT code relaxed it, after a search with a learned potential. It's the lowest structure found in which the adsorbate stays whole, but the search also met a lower product of a reaction. In that functional it lies at -4.98 eV from the clean slab and the free adsorbate.", "series": ["Core levels after adsorption of oxidants on bare TiN(100), changing the oxidant", "Core levels after adsorption of O3 on the bare (100) faces of cubic nitrides and carbides, changing the compound", "Core levels after adsorption of O3 on the metals, nitrides and oxides that meet in selective deposition, changing the surface"], "slab": "The slab was cut from the bulk crystal, with 4 atomic layers. The lowest 2 are held at the bulk's places. Here its cell has 52 Ti, 52 N and 3 O in all, on 1.16 nm², which makes 0.86 of the added species per nm².", "definition": "A binding energy is the energy that takes one electron out of that atom's core shell, with the other electrons relaxed and the nuclei held, as in the main line of an X-ray photoelectron spectrum (XPS). It counts from the Fermi level. For a shift from a gas, the clean face's work function is added. A shift is this line less the other, so that a positive one is a higher binding energy. Its initial-state part is the change in the depth of the shell's Kohn–Sham level without a hole, and its final-state part is the rest, which is negative where the hole is better screened. Satellites, multiplets and vibrations are left out.", "method": "Plane-wave PAW DFT in VASP 6.6.1, in r²SCAN, RPBE and PBEsol, all on that one structure, with a cutoff of 450 eV, real-space projectors, Gaussian smearing of 0.15 eV, a Γ-centred 3×3 mesh, and the Coulomb kernel cut off across the vacuum. The PAW files are Ti_sv, N_GW and O. Each energy is the difference of two self-consistent total energies, with and without the hole (ΔSCF). The hole is spherical and has no spin, and the rest of the core is frozen. The runs have no spin. The electron goes to the Fermi level. Our own classical correction, for a charge and its mirror image with the calculated dipole, takes out the repulsion of the hole's periodic images. Charges are Bader's, from critic2, and count the hole's own. They're only a rough guide to a shift, since a hole makes its atom's basin swell, and the border between two atoms of one element moves easily. So a species' gain of Bader electrons overstates what the hole draws from the slab, most of all where its atom is bonded to the surface. A bond here is a distance within about 0.4 Å of the sum of two covalent radii.", "scale": "The calculation gives only differences, so each functional is made to match one measured line of each element, which no shift depends on: O 1s at 539.9 eV in H2O gas (as given by Ozaki et al., 2016); Ti 2p3/2 at 453.8 eV from the Fermi level in titanium (as given by the X-Ray Data Booklet); N 1s at 405.52 eV in NH3 gas (as given by Jana and Herbert, 2023).", "known_errors": "Our lab check was on faces of metals, clean and with atoms or small molecules. r²SCAN missed 19 measured shifts of the substrate's own top atoms by 0.07 eV on average, or 20% of their mean size (RPBE by 0.06 eV and PBEsol by 0.06 eV), and by 0.1 at most, and had the right sign in 15 of the 15 of 0.2 eV or more. It missed 34 binding energies by 0.20 eV on average, or 0.05% (RPBE by 0.26 eV and PBEsol by 0.27 eV), and by 0.7 at most. In a change of those from one species or surface to another it missed by 0.29 eV, or 23% of the changes' mean size. That met our own marks. It had no case like this one, with such a species on this sort of substrate, so these values' errors may be larger. The scale of Ti is set in a metallic crystal, and carries over to other materials less well. On such scales r²SCAN's binding energies of gases were off from measurements by -0.1 to +0.1 eV for Sn, -1.2 to -0.3 eV for Ti, -1.1 to -0.3 eV for Cr, +0.3 to +0.4 eV for Fe and +0.2 to +0.9 eV for Co (at most 0.3%), and no other element was tested. A distance between such a line and another element's has that error too, and shifts between like compounds should be surer. On the molecules by which we chose the PAW files, r²SCAN's shifts differed on average from those of all-electron PySCF, whose whole core relaxes, by 0.03 eV for O (2%; 8 molecules; 0.05 eV in the final-state part alone), 0.09 eV for Ti (3%; 3 molecules; 0.10 eV in the final-state part alone) and 0.04 eV for N (1%; 8 molecules; 0.02 eV in the final-state part alone). In tests on Al, Cu or Ru, a line moved by 0.02 eV on average and 0.07 at most with the holes twice as far apart, at the same coverage (6 holes, in PBEsol); by 0.01 eV on average and 0.02 at most with a finer k-mesh (6 holes, in PBEsol); by 0.04 eV on average and 0.14 at most with a cutoff of 600 eV and exact projectors (6 holes, in r²SCAN). At the top of a tall species the holes' distance moved one by 0.11 eV. No thicker slab of a metal was tested. No shift of a surface species from a free molecule was checked against measurements, and such a one also has the error of the face's vacuum level. The lines are for this coverage, and include the field of the species in the other cells. In three PBEsol tests outside metals, a quarter of the coverage moved a line by 0.14 to 0.37 eV, or 14 to 27% of the species' change to the vacuum level. A line also depends on its structure: bonds 0.02 Å shorter moved one molecule's Hf 4f by 0.22 eV.", "substrate": {"about": "Its own lines are of a hole in a supercell of 128 atoms of the bulk crystal, at the slab's calculated lattice. The scales' crystals have lattices of their own, so even a pure metal's line can differ a little from the one that sets its scale.", "binding_energy_eV": {"Ti 2p3/2": {"r²SCAN": 454.73, "RPBE": 454.75, "PBEsol": 454.76}, "N 1s": {"r²SCAN": 397.22, "RPBE": 397.22, "PBEsol": 397.43}}, "clean_face's_work_function_eV": {"r²SCAN": 2.71, "RPBE": 2.63, "PBEsol": 2.91}, "work_function_with_the_species_in_r²SCAN_eV": 3.78}, "lines": [{"line": "O 1s", "atom": "O1", "which_is": "O in O3, bonded to O, and to Ti of the surface", "atoms_like_it_with_itself": 2, "bond_lengths_ang": {"O": [1.43], "surface Ti": [1.88]}, "height_over_the_clean_face's_outermost_heavy_atom_ang": 2.0, "binding_energy_eV": {"r²SCAN": 530.94, "RPBE": 530.87, "PBEsol": 531.01}, "shifts": [{"from": "free O3's O bonded to O", "eV": {"r²SCAN": -8.1, "RPBE": -8.08, "PBEsol": -7.86}, "initial-state_part_in_r²SCAN_eV": -3.68, "final-state_part_in_r²SCAN_eV": -4.42}], "in_r²SCAN": {"bader_charge_without_and_with_the_hole_e": [-0.59, -0.41], "species'_gain_of_bader_electrons_with_the_hole": 0.75, "correction_for_the_hole's_images_already_included_eV": -0.01}}, {"line": "O 1s", "atom": "O2", "which_is": "O in O3, bonded to 2 O", "atoms_like_it_with_itself": 1, "bond_lengths_ang": {"O": [1.43, 1.43]}, "height_over_the_clean_face's_outermost_heavy_atom_ang": 2.6, "binding_energy_eV": {"r²SCAN": 532.89, "RPBE": 532.8, "PBEsol": 532.92}, "shifts": [{"from": "free O3's O bonded to 2 O", "eV": {"r²SCAN": -11.7, "RPBE": -11.6, "PBEsol": -11.42}, "initial-state_part_in_r²SCAN_eV": -6.6, "final-state_part_in_r²SCAN_eV": -5.1}], "in_r²SCAN": {"bader_charge_without_and_with_the_hole_e": [-0.04, -0.05], "species'_gain_of_bader_electrons_with_the_hole": 0.9, "correction_for_the_hole's_images_already_included_eV": 0.0}}, {"line": "Ti 2p3/2", "atom": "Ti3", "which_is": "surface Ti bonded to 5 N, and to O of the species", "atoms_like_it_with_itself": 2, "bond_lengths_ang": {"N": [2.13, 2.14, 2.14, 2.14, 2.24], "species O": [1.88]}, "height_over_the_clean_face's_outermost_heavy_atom_ang": 0.1, "binding_energy_eV": {"r²SCAN": 455.24, "RPBE": 455.16, "PBEsol": 455.14}, "shifts": [{"from": "the substrate's own line", "eV": {"r²SCAN": 0.51, "RPBE": 0.41, "PBEsol": 0.38}, "initial-state_part_in_r²SCAN_eV": 0.45, "final-state_part_in_r²SCAN_eV": 0.06}], "in_r²SCAN": {"bader_charge_without_and_with_the_hole_e": [1.98, 1.61], "correction_for_the_hole's_images_already_included_eV": 0.0}}], "agreement_of_the_functionals": {"shifts_whose_sign_they_agree_on": 3, "shifts_whose_sign_they_disagree_on": 0, "their_mean_span": "0.22 eV, or 3% of the shifts' mean size"}, "clean_face's_top_atoms'_binding_energies_in_r²SCAN_eV": ["Ti bonded to 5 N, 0.2 Å deep: 454.80", "Ti bonded to 6 N, 2.2 Å deep: 454.55"], "structure": {"about": "In Å, with z along the outward normal. The atoms with lines are numbered, and the rest of the species and the slab's nearest atoms follow.", "cell_ang": [[10.77, 0.0, 0.0], [0.0, 10.77, 0.0], [0.0, 0.0, 19.0]], "atoms": ["O1 0.00 0.00 0.00", "O2 1.26 -0.26 0.63", "Ti3 2.18 -1.53 -1.86", "O 1.98 -1.32 0.00", "Ti -0.27 0.11 -1.86", "N 2.61 -3.61 -1.99", "N 1.80 0.56 -2.07", "N 4.28 -1.12 -2.01", "N 0.11 -1.98 -2.08", "N 2.20 -1.54 -4.10", "Ti 0.54 -4.03 -2.14", "Ti 3.86 0.95 -2.14", "Ti 4.68 -3.19 -2.13", "N -0.70 2.21 -2.02", "Ti 1.76 0.50 -4.14", "Ti 0.15 -1.92 -4.15", "Ti 2.61 -3.58 -4.14", "Ti 4.24 -1.13 -4.15", "N -2.36 -0.30 -1.99"]}, "run_times": ["the ground state of a slab in VASP, in PBEsol and then RPBE and then r²SCAN (107 atoms): 1,630 s on 16 vCPUs (Intel Xeon).", "a core hole of a slab in VASP, in PBEsol and then RPBE and then r²SCAN, 3 runs (107 atoms): 2,157 to 2,942 s each on 16 vCPUs (AMD EPYC)."]}